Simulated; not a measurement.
{"formula": "Sr2InGaTe5", "space_group": "Cmc2_1", "property": "electric field gradients and quadrupole couplings", "method": {"name": "r²SCAN+rVV10", "program": "dft", "known_error": "In our tests on 74 crystals, 83 quadrupole couplings of various elements lay typically 10% from the measured ones, and within 25% four times in five, though small ones can be far off."}, "notes": ["The gradients are for atoms at rest. Vzz is the tensor's principal value of largest size. A coupling is the size of eQVzz/h, for the isotope's tabulated quadrupole moment Q (Stone, IAEA, INDC(NDS)-0833, 2021). A site's number counts its element's sites in the structure's order.", "Spin–orbit coupling is left out, which can move the gradients at and beside In and Te. In our tests it moved some heavy elements' by next to nothing, and Bi's in Bi₂Se₃ by over half.", "The remaining notes are on the crystal's structure and ground state.", "Without spin–orbit coupling, a narrow gap in r²SCAN+rVV10 of a compound of Sb, Te, Hg or Tl can be too wide as well as too narrow.", "With spin–orbit coupling a gap in r²SCAN+rVV10 is usually too narrow, so it needn't be nearer the real one than the gap without."], "caution": "Some of these results are doubtful; see the notes after them.", "values": {"sites": {"Sr1": {"Vzz_1e21_V_per_m2": 2.58, "asymmetry": 0.96, "isotope": "87Sr", "quadrupole_coupling_size_MHz": 19.0, "highest_NQR_line_MHz": 2.92}, "Sr2": {"Vzz_1e21_V_per_m2": 2.11, "asymmetry": 0.72, "isotope": "87Sr", "quadrupole_coupling_size_MHz": 15.6, "highest_NQR_line_MHz": 2.48}, "In": {"Vzz_1e21_V_per_m2": 2.52, "asymmetry": 0.27, "isotope": "115In", "quadrupole_coupling_size_MHz": 47.1, "highest_NQR_line_MHz": 7.8}, "Ga": {"Vzz_1e21_V_per_m2": -2.05, "asymmetry": 0.92, "Vzz_axis": "towards a neighbouring Te", "isotope": "69Ga", "quadrupole_coupling_size_MHz": 8.48, "highest_NQR_line_MHz": 4.8}, "Te1": {"Vzz_1e21_V_per_m2": -36.7, "asymmetry": 0.74}, "Te2": {"Vzz_1e21_V_per_m2": -24.8, "asymmetry": 0.45}, "Te3": {"Vzz_1e21_V_per_m2": -12.0, "asymmetry": 0.16}, "Te4": {"Vzz_1e21_V_per_m2": 33.2, "asymmetry": 0.38}, "Te5": {"Vzz_1e21_V_per_m2": 33.2, "asymmetry": 0.2}}}, "structure": {"cell": {"a": 4.295, "b": 20.667, "c": 13.252}, "sites": [["Sr", "4a", 0, 0.1128, 0], ["Sr", "4a", 0, 0.1174, 0.3803], ["In", "4a", 0, 0.2274, 0.6544], ["Ga", "4a", 0, 0.4349, 0.2303], ["Te", "4a", 0, 0.0425, 0.619], ["Te", "4a", 0, 0.2804, 1.0028], ["Te", "4a", 0, 0.3143, 0.3009], ["Te", "4a", 0, 0.3613, 0.6874], ["Te", "4a", 0, 0.4949, 0.4015]], "relaxed_in": "r²SCAN+rVV10", "starting_structure": "a calculated one from the Alexandria database"}, "ground_state": {"method": "r²SCAN+rVV10", "program": "dft", "energy_above_hull_meV_per_atom": 38, "magnetic_order": "none"}, "notes_on_the_results": {"notes": ["By Löwdin's projections, Ga's p orbital along the axis of Vzz holds 0.64 electrons, and the two across it 0.63 each on average. These counts move charge from anions to cations, so they compare only between sites with like neighbours, and to about 0.03 electron. In our tests an imbalance of under 0.2 electron followed the gradient poorly.", "Where the asymmetry is near 1, Vzz's sign and axis say little."]}, "run_times": {"this_property": ["r²SCAN+rVV10 single point with electric field gradients (18 atoms, 81 k-points): 22 s on 16 vCPUs (AMD EPYC).", "r²SCAN+rVV10 single point (18 atoms, 81 k-points): 34 s on 16 vCPUs (Intel Xeon).", "Together these used 15 vCPU-minutes."]}}